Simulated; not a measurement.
{"formula": "RbUH2Br8", "space_group": "P-1", "property": "refractive index and optical absorption", "method": {"name": "r²SCAN+rVV10 by independent particles, moved to HSE06's gap, without excitons, local fields, phonons or spin–orbit coupling", "program": "dft", "known_error": "We have no test on magnets, and in our tests on 54 other crystals with direct gaps over 1.2 eV, it missed the refractive index measured below the gap by 3% on average."}, "notes": ["Spin–orbit coupling, which is left out, splits a partly filled f shell, and may change the gap and this spectrum markedly.", "The onsets share the error of HSE06's gap. We have no test on such magnets, and in our tests on four magnetic dioxides of actinides HSE06 missed the measured gap by 0.3 eV on average.", "Coordinates of k are in the reciprocal axes of the conventional cell.", "The remaining notes are on the crystal's structure and ground state.", "A partly filled 5f shell has several states in r²SCAN, and a calculation can end in one that is up to 0.1 eV per atom above the lowest, with another gap and another ranking of the magnetic orders.", "The ground state's moments on uranium are the spins alone, without the orbital moments that spin–orbit coupling brings. The real moments on uranium, and their order, may be quite different, or they may vanish.", "r²SCAN puts the filled 5f levels of uranium too high and the empty ones too low, so the real gap may be much wider than r²SCAN's, as it was by 1.5 to 2 eV in our tests of three dioxides.", "With spin–orbit coupling a gap in r²SCAN+rVV10 is usually too narrow, so it needn't be nearer the real one than the gap without.", "r²SCAN+rVV10 can choose the wrong magnetic order, or give one to a crystal that really has none."], "caution": "The crystal's structure or ground state is in some doubt; see the notes after the results.", "values": {"refractive_index_at_long_wavelengths": 1.82, "electronic_permittivity": 3.3, "refractive_index_at_589_nm": 1.89, "refractive_index_at_589_nm_by_polarisation": {"at 31° from a": 1.86, "at 36° from b": 1.88, "at 35° from c": 1.92}, "birefringence_at_long_wavelengths": 0.06, "birefringence_at_589_nm": 0.064, "abbe_number": 14, "onset_of_direct_absorption_at_1_per_μm_eV": 3.32, "onset_above_band_gap_eV": 0.51, "onset_of_direct_absorption_at_10_per_μm_eV": 3.53, "direct_absorption_at_589_nm_per_μm": 0, "efficiency_of_an_ideal_solar_cell_0.5_μm_thick_by_direct_absorption_percent": 2.3}, "structure": {"cell": {"a": 6.761, "b": 6.618, "c": 9.464, "alpha": 80.44, "beta": 75.22, "gamma": 78.32}, "sites": [["Rb", "1a", 0, 0, 0], ["U", "1b", 0, 0, 0.5], ["H", "2i", 0.2897, 0.5538, 0.7293], ["Br", "2i", 0.2571, 0.09, 0.6459], ["Br", "2i", 0.2444, 0.6321, 0.4646], ["Br", "2i", 0.2254, 0.1655, 0.2437], ["Br", "2i", 0.2967, 0.4973, 0.8818]], "relaxed_in": "r²SCAN+rVV10", "starting_structure": "a calculated one from the Alexandria database"}, "ground_state": {"method": "r²SCAN+rVV10", "program": "dft", "energy_above_hull_meV_per_atom": 22, "magnetic_order": "ferromagnetic", "kind_of_order_is_decided_in_this_method": false}, "notes_on_the_results": {"notes": ["Every transition is moved up by 1.24 eV, which makes the least direct gap 2.82 eV, as in HSE06. That is also its band gap, to within 0.02 eV.", "The transition across r²SCAN+rVV10's least direct gap, at the zone-boundary point k = (0.5, 0, 0.5), is forbidden or nearly so: its Kane energy 2|p|²/m is under 0.01 eV. The first transition at that point whose mean Kane energy is 1 eV or more lies 2.89 eV higher.", "Direct absorption that is under 1 per μm, but can still matter in a thick piece, begins at the least direct gap of 2.82 eV.", "Some polarisation reaches 1 per μm at 3.24 eV, and at 3.38 eV all of them do, a spread of 0.14 eV. The first polarisation lies nearly perpendicular to the ac plane and the last at 22° from c, 65° apart.", "Up to 10 eV, the mean ε₂, smoothed by 0.1 eV, has peaks of 2.4 at 3.8 eV, 2.4 at 5.8 eV and 3.1 at 7.4 eV.", "Sunlight (AM1.5G) offers 3.0 mA/cm² above the band gap of 2.81 eV, of which a film 500 nm thick on a mirror, with no reflection at its front, absorbs 1.0. With only the radiative loss of a perfect absorber with that gap, a film's efficiency would be 2.3%.", "In a magnet one shift for all transitions is crude, and those within an ion's own shell, which colour many such crystals, are missing. Local fields would lower the index and the absorption most for light polarised perpendicular to its layers. In our tests on four layered semiconductors, that index less the one within the layers was 0.2 to 0.6 too high, so a large birefringence may be half the real one, and a small one many times too small or of the wrong sign. With uranium, spin–orbit coupling could lower the edge by anything from almost nothing to about 1.2 eV, and no value from this spectrum is corrected for that. If p, d or f levels of uranium form a band edge, spin–orbit coupling mixes them, which can brighten a weak or forbidden transition, though not one that parity forbids, and can shrink the spread between polarisations. r²SCAN+rVV10 misplaces the f levels of uranium, so the transitions from or to them are unreliable.", "The remaining notes are on the crystal's structure and ground state.", "The crystal's relaxation moved far from the starting structure.", "The magnetic order is undecided, since the lowest states are too close to rank with confidence."]}, "run_times": {"this_property": ["HSE06 single point with band energies, 2 runs (12 atoms, 18 k-points, bands at 7 k-points, spin-polarised): 4.0 to 4.9 min each on 16 vCPUs.", "PBEsol+U single point, 2 runs (12 atoms, 8 k-points, spin-polarised): 18 to 27 s each on 4 vCPUs (Intel Xeon).", "PBEsol+U search for the lowest filling of the orbitals (12 atoms, 8 k-points, spin-polarised, light settings): 2.7 min on 4 vCPUs (Intel Xeon).", "r²SCAN+rVV10 single point with independent-particle optics, 2 runs (12 atoms, 112 k-points, spin-polarised): 84 s (1 k-point for the optics, 36 empty bands) and 11 min (81 empty bands, k·p interpolation between the k-points) on 16 vCPUs (Intel Xeon).", "Together these used 5.9 vCPU-hours."]}}